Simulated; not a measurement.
{"property": "core-level binding energies and their shifts (XPS)", "surface": "Si(100)-(2×1), with one OH and one H on each dimer, and every OH on the same side of the row", "species": "ZrCp(NMe2)3 ((cyclopentadienyl)tris(dimethylamido)zirconium), after a reaction on the surface. It has become C11H24N3Zr (with H from the slab, bonded to the surface's O). Within the slab 1 O–H bond opened.", "structure_from": "r²SCAN+rVV10 in our DFT code relaxed it, after a search with a learned potential. That search was for the whole adsorbate and met this product on the way, so other products may lie lower, and the barrier to it wasn't calculated. In that functional it lies at -2.55 eV from the clean slab and the free adsorbate.", "series": ["Core levels of the products of the adsorption of compounds of Zr on Si(100)-(2×1), with one OH and one H on each dimer, and every OH on the same side of the row, changing the ligands", "Core levels of the products of the adsorption of ZrCp(NMe2)3 on the hydroxylated (100) faces of Si and Ge, changing the share of Ge", "Core levels of the products of the adsorption of ZrCp(NMe2)3 on Si(100), changing how the surface is ended"], "slab": "The slab was cut from the bulk crystal, with 7 atomic layers and an H-capped back. The lowest 2 layers and their H are held. The best arrangements from annealing with the learned potential PET-MAD-S were at most 0.01 eV lower in DFT. Here its cell has 56 Si, 47 H, 4 O, Zr, 11 C and 3 N in all, on 1.18 nm², which makes 0.85 of the added species per nm². The clean face is metastable, as a rearranged form of a slab of 84 atoms lies about 0.8 eV lower in r²SCAN+rVV10.", "definition": "A binding energy is the energy that takes one electron out of that atom's core shell, with the other electrons relaxed and the nuclei held, as in the main line of an X-ray photoelectron spectrum (XPS). It counts from the clean face's vacuum level, with the substrate's own lines held where they are on the clean face, as spectra are aligned in practice. A measured spectrum counts from the sample's Fermi level, and so lies several eV lower, so it's the distances between the lines here, the substrate's included, that compare with one. A shift is this line less the other, so that a positive one is a higher binding energy. Its initial-state part is the change in the depth of the shell's Kohn–Sham level without a hole, and its final-state part is the rest, which is negative where the hole is better screened. Satellites, multiplets and vibrations are left out.", "method": "Plane-wave PAW DFT in VASP 6.6.1, in r²SCAN, HSE06 and PBEsol, all on that one structure, with a cutoff of 450 eV, real-space projectors, Gaussian smearing of 0.05 eV, a shifted 2×2 mesh, and the Coulomb kernel cut off across the vacuum. The PAW files are Si_GW, H, O, Zr_sv, C and N_GW. Each energy is the difference of two self-consistent total energies, with and without the hole (ΔSCF). The hole is spherical and has no spin, and the rest of the core is frozen. The runs have no spin. The electron leaves the slab. Our own classical correction turns the thin slab, with a hole in every cell, into a thick solid with one hole. It treats the hole as a charge in a layered dielectric (after Komsa and Pasquarello, Phys. Rev. Lett. 110, 095505, 2013), whose permittivity is the slab's own answer to a field in r²SCAN. With a hole the bands' fillings are held, with few or no empty bands, so VASP's warnings of too few bands and of their order are expected. The energy is minimised until a step gains under 3 meV, or for at most 16 steps (twice, if those still gain over 30), in PBEsol from the ground state's orbitals, and then in each other functional from the last one's. That aims at the state which grows out of the ground state, though where the hole pulls an empty level down, electrons can drift into it. HSE06 took one point of that mesh, plus r²SCAN's change from there to the whole mesh. Charges are Bader's, from critic2, and count the hole's own. They're only a rough guide to a shift, since a hole makes its atom's basin swell, and the border between two atoms of one element moves easily. So a species' gain of Bader electrons overstates what the hole draws from the slab, most of all where its atom is bonded to the surface. A bond here is a distance within about 0.4 Å of the sum of two covalent radii.", "scale": "The calculation gives only differences, so each functional is made to match one measured line of each element, which no shift depends on: Zr 3d5/2 at 178.8 eV from the Fermi level in zirconium (as given by the X-Ray Data Booklet), with HSE06 made to match r²SCAN on ZrCl4 gas instead; N 1s at 405.52 eV in NH3 gas (as given by Jana and Herbert, 2023); C 1s at 290.84 eV in CH4 gas (as given by Wang and Chong, 2025); O 1s at 539.9 eV in H2O gas (as given by Ozaki et al., 2016); Si 2p3/2 at 107.1 eV in SiH4 gas (our estimate from the 107.3 eV that Ozaki et al., 2016 give for Si 2p, which we take for the doublet's centre). ", "known_errors": "Our lab check was on bare and ended faces of Si, Ge, diamond and SiC, small organic molecules on Si and Ge, and bare III–V faces. r²SCAN missed 31 measured shifts between two lines of one element in one sample by 0.12 eV on average, or 25% of their mean size (HSE06 by 0.12 eV and PBEsol by 0.14 eV), and by 0.6 at most, and had the right sign in 24 of the 25 of 0.2 eV or more. It missed 6 distances between lines of unlike elements by 0.17 eV on average, or 0.06% (HSE06 by 0.16 eV and PBEsol by 0.24 eV), and by 0.3 at most. In a change of those from one species or surface to another it missed by 0.23 eV, or 25% of the changes' mean size. That met our own marks. It had no case like this one, with such a species on this sort of substrate, so these values' errors may be larger. A transition metal's own line in a compound is less sure: r²SCAN missed 6 measured shifts of Ti, Cr, Fe and Co between gases by 0.45 eV on average, or 18% (HSE06 by 0.30 eV). The scale of Zr is set in a metallic crystal, and carries over to other materials less well. On such scales r²SCAN's binding energies of gases were off from measurements by -0.1 to +0.1 eV for Sn, -1.2 to -0.3 eV for Ti, -1.1 to -0.3 eV for Cr, +0.3 to +0.4 eV for Fe and +0.2 to +0.9 eV for Co (at most 0.3%), and no other element was tested. A distance between such a line and another element's has that error too, and shifts between like compounds should be surer. On the molecules by which we chose the PAW files, r²SCAN's shifts differed on average from those of all-electron PySCF, whose whole core relaxes, by 0.05 eV for Zr (2%; 4 molecules; 0.05 eV in the final-state part alone), 0.04 eV for N (1%; 8 molecules; 0.02 eV in the final-state part alone), 0.05 eV for C (1%; 10 molecules; 0.03 eV in the final-state part alone), 0.03 eV for O (2%; 8 molecules; 0.05 eV in the final-state part alone) and 0.18 eV for Si (7%; 6 molecules; 0.11 eV in the final-state part alone). In tests on a few insulators and semiconductors, a line moved by 0.03 eV on average and 0.16 at most with the holes twice as far apart, at the same coverage (21 holes, in PBEsol); by 0.03 eV on average and 0.10 at most with a thicker slab (9 holes, in PBEsol); by 0.01 eV on average and 0.08 at most with a finer k-mesh (15 holes, in PBEsol); by 0.03 eV on average and 0.13 at most with a cutoff of 600 eV and exact projectors (9 holes, in r²SCAN). No shift of a surface species from a free molecule was checked against measurements, and such a one also has the error of the face's vacuum level. The lines are for this coverage, and include the field of the species in the other cells. In three PBEsol tests outside metals, a quarter of the coverage moved a line by 0.14 to 0.37 eV, or 14 to 27% of the species' change to the vacuum level. A line also depends on its structure: bonds 0.02 Å shorter moved one molecule's Hf 4f by 0.22 eV.", "substrate": {"about": "Its own lines are of a hole on one atom near the clean slab's middle, which is only 6 Å under its outermost atoms, moved by their initial-state shifts to the mean of that element's atoms there.", "binding_energy_eV": {"Si 2p3/2": {"r²SCAN": 103.57, "HSE06": 103.68, "PBEsol": 103.71}}, "standard_deviation_of_those_atoms'_levels_in_r²SCAN_eV": {"Si": 0.15}, "electronic_permittivity_in_the_slab's_middle_in_r²SCAN": 11.3, "change_of_the_vacuum_level_from_the_clean_face's_in_r²SCAN_eV": -0.76}, "lines": [{"line": "Zr 3d5/2", "atom": "Zr1", "which_is": "Zr in C11H24N3Zr, bonded to 3 N and 5 C, and to O of the surface", "atoms_like_it_with_itself": 1, "bond_lengths_ang": {"N": [2.06, 2.18, 2.51], "C": [2.52, 2.52, 2.54, 2.55, 2.56], "surface O": [2.03]}, "height_over_the_clean_face's_outermost_heavy_atom_ang": 2.1, "doubt": "Its energy was slow to settle, probably as electrons drifted into a level that the hole pulls down. So every functional's value may include some or all of that transfer, and a measured line may be split, or lie higher. ", "binding_energy_eV": {"r²SCAN": 185.42, "HSE06": 185.38, "PBEsol": 185.09}, "shifts": [{"from": "free ZrCp(NMe2)3's Zr bonded to 3 N and 5 C", "eV": {"r²SCAN": -0.04, "HSE06": -0.02, "PBEsol": -0.1}, "initial-state_part_in_r²SCAN_eV": 1.08, "final-state_part_in_r²SCAN_eV": -1.12}], "in_r²SCAN": {"bader_charge_without_and_with_the_hole_e": [2.37, 2.26], "species'_gain_of_bader_electrons_with_the_hole": 0.28, "correction_for_the_hole's_images_already_included_eV": 3.29}}, {"line": "N 1s", "atom": "N2", "which_is": "N in C11H24N3Zr, bonded to 2 C and Zr", "atoms_like_it_with_itself": 2, "bond_lengths_ang": {"C": [1.45, 1.46], "Zr": [2.18]}, "hydrogen_bonds": ["accepted from O, 1.60 Å from the H"], "height_over_the_clean_face's_outermost_heavy_atom_ang": 1.3, "binding_energy_eV": {"r²SCAN": 402.1, "HSE06": 402.13, "PBEsol": 402.25}, "shifts": [{"from": "free ZrCp(NMe2)3's N bonded to 2 C and Zr (the mean of 3 such atoms, at 402.79 eV in r²SCAN, which lie from 402.59 to 402.92)", "eV": {"r²SCAN": -0.7, "HSE06": -0.68, "PBEsol": -0.74}, "initial-state_part_in_r²SCAN_eV": 0.5, "final-state_part_in_r²SCAN_eV": -1.2}], "in_r²SCAN": {"bader_charge_without_and_with_the_hole_e": [-1.27, -1.21], "species'_gain_of_bader_electrons_with_the_hole": 0.17, "range_of_the_like_atoms'_initial-state_shifts_from_this_one_eV": [0.0, 0.25], "correction_for_the_hole's_images_already_included_eV": 3.18}}, {"line": "C 1s", "atom": "C3", "which_is": "C in C11H24N3Zr, bonded to 3 H and N", "atoms_like_it_with_itself": 2, "bond_lengths_ang": {"H": [1.09, 1.1, 1.1], "N": [1.45]}, "height_over_the_clean_face's_outermost_heavy_atom_ang": 0.3, "binding_energy_eV": {"r²SCAN": 289.33, "HSE06": 289.36, "PBEsol": 289.26}, "shifts": [{"from": "free ZrCp(NMe2)3's C bonded to 3 H and N", "eV": {"r²SCAN": -1.48, "HSE06": -1.45, "PBEsol": -1.54}, "initial-state_part_in_r²SCAN_eV": 0.16, "final-state_part_in_r²SCAN_eV": -1.64}], "in_r²SCAN": {"bader_charge_without_and_with_the_hole_e": [0.35, -0.8], "species'_gain_of_bader_electrons_with_the_hole": 0.1, "range_of_the_like_atoms'_initial-state_shifts_from_this_one_eV": [0.0, 0.2], "correction_for_the_hole's_images_already_included_eV": 3.05}}, {"line": "C 1s", "atom": "C4", "which_is": "C in C11H24N3Zr, bonded to 3 H and N", "atoms_like_it_with_itself": 4, "bond_lengths_ang": {"H": [1.09, 1.09, 1.09], "N": [1.47]}, "height_over_the_clean_face's_outermost_heavy_atom_ang": 1.5, "binding_energy_eV": {"r²SCAN": 290.38, "HSE06": 290.41, "PBEsol": 290.27}, "shifts": [{"from": "free ZrCp(NMe2)3's C bonded to 3 H and N", "eV": {"r²SCAN": -0.43, "HSE06": -0.39, "PBEsol": -0.53}, "initial-state_part_in_r²SCAN_eV": 0.81, "final-state_part_in_r²SCAN_eV": -1.24}], "in_r²SCAN": {"bader_charge_without_and_with_the_hole_e": [0.31, -0.78], "species'_gain_of_bader_electrons_with_the_hole": 0.09, "range_of_the_like_atoms'_initial-state_shifts_from_this_one_eV": [-0.02, 0.28], "correction_for_the_hole's_images_already_included_eV": 3.2}}, {"line": "N 1s", "atom": "N5", "which_is": "N in C11H24N3Zr, bonded to H, 2 C and Zr", "atoms_like_it_with_itself": 1, "bond_lengths_ang": {"H": [1.02], "C": [1.47, 1.47], "Zr": [2.51]}, "height_over_the_clean_face's_outermost_heavy_atom_ang": 2.2, "binding_energy_eV": {"r²SCAN": 404.7, "HSE06": 404.79, "PBEsol": 404.71}, "shifts": [{"from": "free ZrCp(NMe2)3's N bonded to 2 C and Zr (the mean of 3 such atoms, at 402.79 eV in r²SCAN, which lie from 402.59 to 402.92)", "eV": {"r²SCAN": 1.91, "HSE06": 1.98, "PBEsol": 1.72}, "initial-state_part_in_r²SCAN_eV": 2.36, "final-state_part_in_r²SCAN_eV": -0.45}], "in_r²SCAN": {"bader_charge_without_and_with_the_hole_e": [-1.17, -1.22], "species'_gain_of_bader_electrons_with_the_hole": 0.12, "correction_for_the_hole's_images_already_included_eV": 3.28}}, {"line": "C 1s", "atom": "C6", "which_is": "C in C11H24N3Zr, bonded to H, 2 C and Zr", "atoms_like_it_with_itself": 5, "bond_lengths_ang": {"H": [1.08], "C": [1.41, 1.41], "Zr": [2.52]}, "height_over_the_clean_face's_outermost_heavy_atom_ang": 2.8, "binding_energy_eV": {"r²SCAN": 289.48, "HSE06": 289.6, "PBEsol": 289.51}, "shifts": [{"from": "free ZrCp(NMe2)3's C bonded to H, 2 C and Zr", "eV": {"r²SCAN": -0.35, "HSE06": -0.35, "PBEsol": -0.39}, "initial-state_part_in_r²SCAN_eV": 0.67, "final-state_part_in_r²SCAN_eV": -1.02}], "in_r²SCAN": {"bader_charge_without_and_with_the_hole_e": [-0.1, -1.27], "species'_gain_of_bader_electrons_with_the_hole": 0.13, "range_of_the_like_atoms'_initial-state_shifts_from_this_one_eV": [-0.07, 0.06], "correction_for_the_hole's_images_already_included_eV": 3.38}}, {"line": "O 1s", "atom": "O7", "which_is": "surface O bonded to Si, and to Zr of the species", "atoms_like_it_with_itself": 1, "bond_lengths_ang": {"Si": [1.63], "species Zr": [2.03]}, "height_over_the_clean_face's_outermost_heavy_atom_ang": 0.1, "binding_energy_eV": {"r²SCAN": 534.73, "HSE06": 534.67, "PBEsol": 534.81}, "in_r²SCAN": {"bader_charge_without_and_with_the_hole_e": [-1.5, -0.9], "correction_for_the_hole's_images_already_included_eV": 3.02}}], "agreement_of_the_functionals": {"shifts_whose_sign_they_agree_on": 5, "shifts_whose_sign_they_disagree_on": 0, "other_shifts_within_0.1_eV_of_zero_in_one_or_more": 1, "their_mean_span": "0.11 eV, or 14% of the shifts' mean size"}, "clean_face's_top_atoms'_binding_energies_in_r²SCAN_eV": ["O bonded to H and Si, 0.0 Å deep: 536.60"], "structure": {"about": "In Å, with z along the outward normal. The atoms with lines are numbered, and the rest of the species and the slab's nearest atoms follow.", "cell_ang": [[10.872, 0.0, 0.0], [0.0, 10.872, 0.0], [0.0, 0.0, 26.0]], "atoms": ["Zr1 0.00 0.00 0.00", "N2 -2.00 -0.42 -0.74", "C3 -2.50 0.40 -1.82", "C4 3.41 0.01 -0.60", "N5 2.38 -0.79 0.09", "C6 -1.14 2.14 0.67", "O7 0.56 0.03 -1.95", "H 2.24 -1.62 -0.49", "C 0.53 1.43 2.06", "C -0.87 1.47 1.89", "C 0.10 2.51 0.09", "C 1.13 2.07 0.95", "H 1.05 0.97 2.88", "H -1.61 1.05 2.55", "H -2.12 2.33 0.25", "H 0.24 3.01 -0.86", "H 2.19 2.20 0.77", "C -0.13 -2.78 0.47", "N -0.22 -1.59 1.29", "C -0.46 -1.91 2.67", "H 0.69 -3.45 0.78", "H -1.06 -3.36 0.47", "H 0.05 -2.53 -0.59", "H 0.33 -2.56 3.09", "H -1.41 -2.44 2.80", "H -0.50 -1.00 3.27", "C 2.90 -1.24 1.39", "H 3.87 -1.74 1.28", "H 3.03 -0.37 2.03", "H 2.19 -1.92 1.85", "H 3.70 0.85 0.03", "H 4.30 -0.59 -0.82", "H 3.00 0.41 -1.53", "C -3.10 -0.70 0.18", "H -3.93 -1.19 -0.34", "H -3.49 0.22 0.64", "H -2.76 -1.36 0.98", "H -3.15 -0.19 -2.49", "H -3.11 1.24 -1.46", "H -1.69 0.81 -2.42", "H -2.08 -1.83 -1.51", "Si 0.87 -0.22 -3.52", "H 2.97 -2.36 -2.28", "H 5.58 0.58 -2.23", "H 8.35 3.33 -2.22", "O -2.38 -2.68 -2.02", "O 3.14 3.10 -2.07", "Si 5.24 0.90 -3.65", "H 0.24 -4.99 -2.24", "Si 3.54 2.62 -3.63", "Si 7.08 1.79 -4.83", "Si -0.94 -1.10 -4.77", "Si 2.59 -1.92 -3.66", "Si -1.88 -2.92 -3.56", "Si 7.98 3.62 -3.64", "H 3.66 3.84 -1.76", "Si 1.74 1.62 -4.77"]}, "run_times": ["the ground state of a slab in VASP, in PBEsol and then r²SCAN, with its answer to a field (122 atoms): 883 s on 16 vCPUs (AMD EPYC).", "the ground state of a slab in VASP, in PBEsol and then r²SCAN and then HSE06 (122 atoms): 878 s on 16 vCPUs (AMD EPYC).", "a core hole of a slab in VASP, in PBEsol and then r²SCAN, 7 runs (122 atoms): 306 to 495 s each on 16 vCPUs (AMD EPYC, Intel Xeon).", "a core hole of a slab in VASP, in PBEsol and then r²SCAN and then HSE06, 7 runs (122 atoms): 482 to 954 s each on 16 vCPUs (AMD EPYC)."]}